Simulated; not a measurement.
{"formula": "NaRhO2", "space_group": "R-3m", "property": "point defect", "of": {"defect": "Fe on Rh's site"}, "method": {"name": "r²SCAN supercell at one k-point, searched from several starting structures in PBEsol, corrected for its size, and set against HSE06's band edges", "program": "VASP 6.6.1, with our DFT code for the band edges and the permittivity, and pydefect 0.10.1 for the correction", "known_error": "Twenty-nine levels of Ti to Cu, nearly all in tetrahedral semiconductors, were 0.2 eV from measured ones on average, but both in gaps of over 3.5 eV were 0.8 too high; formation energies were 0.5 eV off for Schottky and Frenkel pairs, nearly all in halides, and a like calculation of neutral oxygen vacancies was 0.8 eV off."}, "notes": ["Charges from +3 to −3 were calculated, in a supercell of 80 atoms whose images lie 10.3 Å apart. There, at one mean-value k-point, away from Γ, VASP relaxed 33 defect structures with PBEsol, and then, with r²SCAN, the best at each charge that the defect held. A relaxation stops, often at its first step in the second functional, once it is predicted to gain under 4 meV more in the first or 8 meV in the second, and that gain is counted. One that runs out of steps may have up to 50 meV left. The size correction (after Kumagai and Oba) uses a static permittivity of 6.0 to 11.0 by axis.", "Only the nearest neighbours are listed, so longer bonds may be left out.", "The remaining notes are on the crystal's structure and ground state.", "In our tests on compounds of Rh, Ir, Pd, Pt or Au with oxygen or a halogen, the gap in r²SCAN was typically 30 to 50% narrower than HSE06's, which may itself be too wide."], "caution": "Some of these results are doubtful; see the notes after them.", "structure": {"cell": {"a": 3.116, "c": 15.318}, "sites": [["Na", "3a", 0, 0, 0], ["Rh", "3b", 0, 0, 0.5], ["O", "6c", 0, 0, 0.2337]], "relaxed_in": "r²SCAN", "starting_structure": "a measured one from the Crystallography Open Database"}, "values": {"stable_charges": null, "transition_levels": null, "formation_energy_with_fermi_level_at_valence_band_top_eV": null, "formation_energy_with_fermi_level_in_mid_gap_eV": null}, "ground_state": {"method": "r²SCAN", "program": "our DFT code", "energy_above_hull_meV_per_atom": 0, "magnetic_order": "none"}, "notes_on_the_results": {"notes": ["The band edges are HSE06's, by our DFT code, 3.2 eV apart. Aligned by the mean electrostatic potential, HSE06's valence-band top lies 1.01 eV below r²SCAN's, and its conduction-band bottom 0.52 eV above r²SCAN's, whose gap is 1.69 eV with the supercell's settings. Unless it is said below, a deep level stays put while those edges move, so its depth changes by that edge's shift.", "The defect's levels aren't settled, since at a charge of +3 and −2 a run didn't finish or didn't settle.", "The study goes on without counting those runs of the defect, so none of the numbers below is settled. That leaves no calculated state at a charge of +3 and −2, though one there may be stable. It may lie far lower, so any formation energy below may be far too high, and any charge beyond those that were calculated is a guess. As the Fermi level rises through the gap, the defect's charge goes from +1 to 0, then −1. (+1/0) lies 0.12 eV above the valence-band top and 3.10 eV below the conduction-band bottom. (0/−1) lies 2.45 eV above the valence-band top and 0.77 eV below the conduction-band bottom.", "At a charge of −1, with four unpaired electrons and 87% of the atoms' spin on one Fe, it has 6 O at 2.12 Å, where Rh had 6 O at 2.07 Å. At a charge of 0, with five unpaired electrons and 84% of the atoms' spin on one Fe, it has 6 O at 2.07 Å, where Rh had 6 O at 2.07 Å. At a charge of +1, with two unpaired electrons and 93% of the atoms' spin on one Fe, it has 6 O at 1.96 Å, where Rh had 6 O at 2.07 Å.", "Formation energy, not settled: 0.22 eV with the Fermi level in mid-gap (0.10 eV at the valence-band top and −0.56 eV at the conduction-band bottom), under the conditions of growth that favour the defect most, with chemical potentials, counted from the elements at 0 K, of −1.78 eV for Fe and 0.00 eV for Rh, in equilibrium with solid NaFeO₂ from the Materials Project. Where the energy is below zero, the defect would form until it had moved the Fermi level.", "At a charge of −1 the defect can capture a hole from the valence-band top, which frees 2.45 eV. Its luminescence isn't settled, since its levels aren't, so these numbers are only for information. The atoms then move, by 1.0 amu^½ Å in mass-weighted distance, and give 0.32 eV to phonons, so the emission peaks at 2.13 eV. Of that relaxation, 0.14 eV is the correction for the cell's size, mostly for the ions' polarisation beyond it. The motion and its forces are only those within the cell. By the forces that set off that motion, the phonons' mean energy is 53 meV, and so the Huang–Rhys factor is 5.9. That makes the band 0.30 eV wide at half its height in the cold, and 0.35 eV at 300 K. The two states' parabolas cross 3.6 eV up, which is the classical barrier to capture without light. Any error in HSE06's gap passes into these energies.", "At a charge of +3, +1 and −2 at least one starting structure didn't settle, or rearranged the whole cell, and is left out. Where Fe has a partly filled d or f shell, its levels are less sure, since r²SCAN misplaces such a shell. At a charge of +1 a state with four unpaired electrons lay lowest in PBEsol, but had some of its charge in a band. So the one that was kept, with two unpaired electrons, may be an excited state, and that charge more stable than it seems. (+1/0) lies inside r²SCAN's own valence band, and is in the gap only if it really stays put while that edge moves to HSE06's."]}, "run_times": {"this_property": ["Our DFT code, r²SCAN single point (4 atoms, 256 k-points): 4 s on 4 vCPUs (Intel Xeon).", "Our DFT code, HSE06 single point with band energies (4 atoms, 256 k-points, bands at 3 k-points): 19 s on 16 vCPUs (Intel Xeon).", "Our DFT code, r²SCAN single point with band energies (4 atoms, 500 k-points, bands at 4 k-points): 5 s on 4 vCPUs (Intel Xeon).", "Our DFT code, r²SCAN DFPT Γ-point phonons, permittivity and Born charges with their ground state (4 atoms, 432 k-points, further k-points of its own for the field's response): 22 s on 4 vCPUs (AMD EPYC).", "pydefect, finite-size charge corrections, 30 runs: 2 to 3 s each on 4 vCPUs, summing to 76 s.", "Its runs, timed or not, include those on the perfect crystal, and any on an element, but not those behind its hull of competing phases."]}}